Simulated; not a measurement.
{"formula": "Sr2MnMoO6", "space_group": "C2/c", "property": "altermagnetism and spin splitting", "method": {"name": "r²SCAN+U (U = 1.7 eV on Mn and 2.7 eV on Mo)", "program": "dft", "known_error": "Its classing of a given order agreed with a second analysis for all 137 antiferromagnets in our tests, so it is as sure as the calculated order and structure."}, "notes": ["These values belong to the calculated collinear order, which may well not be the real one, and another order would have others.", "The remaining notes are on the crystal's structure and ground state.", "In our tests on oxides of divalent Mn or Ni, the gap in r²SCAN with a U was mostly too narrow, by up to 1.8 eV.", "r²SCAN+U can choose the wrong magnetic order, or give one to a crystal that really has none."], "values": {"is_altermagnet": false, "largest_spin_moment_within_a_sphere_μB": 4.15, "best_other_order_less_best_altermagnet_meV_per_magnetic_atom": -6.8}, "measured": ["Measured on Sr2MnMoO6 (P21/c): ordered moment 4.17 μB (for Mn, 1.8 K, neutron powder diffraction)."], "structure": {"cell": {"a": 7.953, "b": 8.069, "c": 7.992, "beta": 90.12}, "sites": [["Sr", "4e", 0, 0.0097, 0.25], ["Sr", "4e", 0, 0.5083, 0.25], ["Mn", "4c", 0.25, 0.25, 0], ["Mo", "4d", 0.25, 0.25, 0.5], ["O", "8f", 0.0141, 0.2224, 0.5423], ["O", "8f", 0.2068, 0.2482, 0.2637], ["O", "8f", 0.2208, 0.4863, 0.5019]], "relaxed_in": "r²SCAN+U (U = 1.7 eV on Mn and 2.7 eV on Mo)", "starting_structure": "a calculated one from the Materials Project"}, "ground_state": {"method": "r²SCAN+U", "program": "dft", "energy_above_hull_meV_per_atom": 0, "magnetic_order": "antiferromagnetic"}, "notes_on_the_results": {"notes": ["In the calculated order, spins are opposed in all of the Mn–Mn pairs at 5.64 Å and in half at 5.67 Å. The real crystal's pattern can be another.", "It isn't an altermagnet, since a translation takes one spin's atoms to the other's, which makes the two spins' bands the same at every k-point. Of the orders that were searched, the best altermagnet lies 6.8 meV per Mn higher. That compares the best order of each sort on the structure and k-points of the search's rougher runs, and so leaves out what each gains by relaxing.", "The remaining notes are on the crystal's structure and ground state.", "The crystal's relaxation began in space group P4_2/n with 40 atoms in the primitive cell, and didn't keep that symmetry."]}}